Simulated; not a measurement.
{"property": "capture of carriers at a defect's level", "host": "hexagonal La₂O₃", "formula": "La2O3", "space_group": "P-3m1", "defect": "an interstitial O", "symbol": "O_i", "level": "(+2/+1)", "method": "Every value is calculated by DFT, and not measured, in our plane-wave PAW DFT code. Each is under its method's name: the screened hybrid HSE06; DD-r²SCAN, which is r²SCAN with a share of 1/ε∞ = 0.225 of unscreened exact exchange; the middle-range hybrid HISS; or plain r²SCAN, whose gap is too narrow. The cell has 120 sites, on r²SCAN's lattice, with one mean-value k-point and smooth cutoffs centred on 510 eV (HSE06 and HISS) and 540 eV (DD-r²SCAN and r²SCAN). Each charge's start came from a search of many sites, shapes and spins in r²SCAN and HSE06, on an earlier build. HSE06 relaxed those starts. To find two states that a downhill path joins, one charge's structure is then given the other charge and relaxed. Each method relaxed both states at those spins, and followed each along the line through the minima, with closed shells kept unpolarised. Lower electronic states were searched for at both minima's structures, and not at the other points. The points take a looser SCF tolerance than the default, which moved a test's energy by under 0.2 meV. Where the carrier leaves its orbital on the defect, the difference of the two curves is extended as a straight line. Levels have Kumagai and Oba's correction (Phys. Rev. B 89, 195205), and count from that method's own band edges. The ions beyond the cell are added, as a second vibration that a point charge displaces, to the relaxation energies, Huang–Rhys factors, light, barriers and cross-sections. Cross-sections follow Alkauskas, Yan and Van de Walle (Phys. Rev. B 90, 075202), on each method's anharmonic curves. All take HSE06's electron–phonon coupling with the bands within 26 meV of the edge, uncorrected for the cell's charge, and a point charge's Sommerfeld factor at HSE06's harmonic mean mass. That analysis is by our own code. There is no spin–orbit coupling, dispersion term, vibrational entropy or narrowing of the gap by vibrations.", "lab_check": {"result": "This kind missed most of the marks that were set before it was compared with measurements. Only its levels passed. The figures are HSE06's, mostly for Si, Ge and GaN, and no gate oxide or silicon nitride was checked.", "levels": "Passed in HSE06 and DD-r²SCAN, and missed in the other two. 55 of 57 were found, and missed by 0.13 eV on average (10% of the gap), and by up to 0.67. DD-r²SCAN's missed by 0.13, HISS's by 0.18 and r²SCAN's by 0.28. Differences within a host missed by 0.14 eV, which is 90% of their mean size, though those over 0.2 eV had the right sign in 93% of pairs. The only three in oxides (Ga₂O₃ and ZnO) were all about 0.4 eV too shallow (34 to 71% of their depth). HSE06's gaps of GaN and AlN are 8% too narrow, and the other hybrids' 5 to 16% too wide. Oxides' gaps may be further off.", "relaxation_energies": "Missed. 20 were too large by 0.17 eV on average (53% of the measured mean), as an offset and not a factor, and the other hybrids' were larger still. In GaN about 0.07 eV of that comes from how the measured ones are defined. Changes within a host were good to 28%, and those over 0.1 eV had the right sign in 96% of pairs. Ten phonon energies were 37% too low, largely as they leave out the ions beyond the cell.", "light": "Missed. All 16 energies were too low, by 0.45 eV on average (17%; DD-r²SCAN's missed by 12% and HISS's by 11%) and by up to 1.3 in ZnO, though changes over 0.2 eV within a host all had the right sign. Ten widths in GaN were within 11% on average, but their order was unreliable.", "cross_sections": "Missed badly. 30 of 44 got a value. The 16 that release under three times their relaxation energy were off by a median factor of 10, and by up to 10⁵. The other 14 were off by a median factor of about 6,000, and by up to 10¹⁰ or more, nearly all too low, as were all 7 at attractive centres.", "barriers": "Missed. The cross-sections' own had a value for only 11, which missed by 0.02 eV on average, or as much as their size. Of the 16 classical barriers on the curves, 8 were under 0.1 eV, and the rest were 0.12 to 2.3 eV. So a high barrier or a small cross-section here doesn't show that the real capture is slow."}, "known_error": "A random sample, of 69 levels of 25 defects, was repeated in HSE06 in a cell about twice as large, at one k-point. In gaps over 2 eV the levels moved by 0.3% of the gap on average, the relaxation energies by 1.5% of their mean and the barriers by 5% of theirs. In narrower gaps those were 1.3%, 7% and 27%, the last mostly in a few cases. Cross-sections typically moved under twofold, but at worst by over 10⁵ (in Ge). By the later, fuller set of those repeats, about one in nine distances between the minima, and one in seven Huang–Rhys factors, moved by 10% or more. Searching 26 crossings in all coordinates changed their barriers by about 20% of their mean, and lowered 5 by over 0.1 eV. In a small cell, VASP's HSE06 repeated 172 sums of the two relaxation energies to 0.3% of their mean in the wider gaps, and to 0.5% in the narrower. In one more it ended in another electronic state, and was 55% higher. A barrier that rests on an extended curve is rough. Searching 61 defects again, with three times the random moves, found a lower state at 7 of their 183 stable charges (4%).", "definitions": "Q is the mass-weighted distance along the straight line from the higher charge's minimum (x = 0) to the lower's (x = 1). A charge's relaxation energy is its energy at the other's structure above its own minimum. Its phonon energy is from the cell's curvature along Q about that minimum, and its Huang–Rhys factor counts the phonons in its relaxation. A barrier on the curves is the least classical energy at which the two states meet, with the carrier at its band's edge. Tunnelling or a crossing off the line can make a real activation energy far lower, and a repulsive centre's field adds to it. Marcus's is (released − λ)²/4λ, for the mean relaxation energy λ, where the two are within twofold. A capture is inverted if it releases more than the final charge's relaxation energy. Light's energies are vertical ones, between the level and that band's edge. They're given where they lie in the gap and both charges keep the carrier on the defect, and don't show that it glows. A width is at half height, for a Gaussian. It takes one vibration along the line for all those in the cell, and so is narrower than they would give wherever soft and stiff ones both take part. A cross-section is for direct capture by many phonons alone, into one final structure, and is the coefficient over √(3kT/m), with the density-of-states mass. It leaves out capture through excited or hydrogen-like states, other vibrations, Auger capture and light, so a real one can be far larger. The carrier is taken to be in its band, though many oxides trap holes by themselves. A host's atom between the sites, with an empty site beside it, has sometimes just swung aside by about 1 Å, with its bonds whole. A small v is a vacancy.", "notes_with_values_in_HSE06_unless_they_name_another_method": ["In this host HSE06 traps a hole with no defect, about 0.29 eV from its band's edge. So a defect binds one only by as much as its level is deeper than that.", "Some of these results are doubtful; see the notes after them."], "band_gap_eV": {"HSE06": 5.24, "DD-r²SCAN": 6.03, "HISS": 5.89, "r²SCAN": 4.23}, "level_above_valence_band_eV": {"HSE06": 1.32, "DD-r²SCAN": 1.56, "HISS": 1.77, "r²SCAN": 0.08}, "distance_between_the_minima_u½Å": {"HSE06": 5.19, "DD-r²SCAN": 5.68, "HISS": 5.91, "r²SCAN": 9.12}, "longest_move_of_an_atom_Å": {"HSE06": 0.53, "DD-r²SCAN": 0.63, "HISS": 0.67, "r²SCAN": 0.73}, "part_of_each_relaxation_energy_from_ions_beyond_the_cell_eV": 0.31, "states": [{"charge": 2, "net_spin_μB": 0, "structure_in_HSE06": "One O lies between the sites, with 1 O at 1.45 Å and 3 La at 2.41 to 2.50 Å. Of the host's other atoms, these have drawn together: O–O from 2.89 to 1.47 Å.", "relaxation_is_a_rough_one_from_an_extended_curve_in": "HSE06, DD-r²SCAN, HISS and r²SCAN", "relaxation_energy_eV": {"HSE06": 2.52, "DD-r²SCAN": 2.63, "HISS": 3.32, "r²SCAN": 2.03}, "phonon_energy_meV": {"HSE06": 63, "DD-r²SCAN": 66, "HISS": 71, "r²SCAN": 51}, "Huang_Rhys_factor": {"HSE06": 40.0, "DD-r²SCAN": 40.0, "HISS": 47.0, "r²SCAN": 39.0}}, {"charge": 1, "net_spin_μB": 1, "structure_in_HSE06": "One O lies 0.91 Å from a 6-fold site of O, with 1 O at 1.44 Å and 3 La at 2.45 to 2.51 Å.", "relaxation_is_a_rough_one_from_an_extended_curve_in": "HSE06, DD-r²SCAN, HISS and r²SCAN", "relaxation_energy_eV": {"HSE06": 4.16, "DD-r²SCAN": 4.34, "HISS": 4.65, "r²SCAN": 4.03}, "phonon_energy_meV": {"HSE06": 23, "DD-r²SCAN": 21, "HISS": 22, "r²SCAN": 23}, "Huang_Rhys_factor": {"HSE06": 170.0, "DD-r²SCAN": 200.0, "HISS": 200.0, "r²SCAN": 170.0}}], "electron_capture": {"reaction": "O_i(+2) + e⁻ → O_i(+1)", "centre": "attractive", "energy_released_eV": {"HSE06": 3.92, "DD-r²SCAN": 4.48, "HISS": 4.12, "r²SCAN": 4.14}, "barrier_rests_on_an_extended_curve_in": "HSE06, DD-r²SCAN, HISS and r²SCAN", "barrier_on_the_curves_eV": {"HSE06": 0.01, "DD-r²SCAN": "0.0 to 0.1, by where the extension begins", "HISS": 0.02, "r²SCAN": "0.0 to 0.5, by where the extension begins"}, "Marcus's_barrier_eV": {"HSE06": 0.03, "DD-r²SCAN": 0.07, "HISS": 0.0, "r²SCAN": 0.1}, "no_cross_section": "No usable electron–phonon coupling was obtained."}, "hole_capture": {"reaction": "O_i(+1) + h⁺ → O_i(+2)", "centre": "repulsive", "energy_released_eV": {"HSE06": 1.32, "DD-r²SCAN": 1.56, "HISS": 1.77, "r²SCAN": 0.08}, "Marcus's_barrier_eV": {"HSE06": 0.31, "DD-r²SCAN": 0.27, "HISS": 0.31, "r²SCAN": 0.72}, "no_cross_section": "No usable electron–phonon coupling was obtained."}, "agreement_between_methods": {"the_level_lies": {"in the gap's lower half": "HSE06, DD-r²SCAN, HISS and r²SCAN"}, "the_lower_barrier_on_the_curves_is": {"the electron's": "HSE06 and HISS"}, "the_electron's_capture_is": {"not inverted": "HSE06 and HISS", "inverted": "DD-r²SCAN and r²SCAN"}, "the_hole's_capture_is": {"not inverted": "HSE06, DD-r²SCAN, HISS and r²SCAN"}, "range_of_λ_among_the_hybrids_as_percent_of_its_mean": 18}, "atoms_in_HSE06": {"orbital_that_takes_the_carrier": "By Löwdin's projections at x = 0.4 and one k-point, which can make like atoms differ, it has 44% on O3 (mostly p) and 40% on O10 (mostly p), and 8% on the half of the atoms that is furthest from the defect.", "bonds_and_near_distances_that_change_most_Å_from_+2_to_+1": ["O10–O3 1.473 → 2.408", "La1–O3 2.985 → 2.592", "La2–O3 2.955 → 2.585", "O10–La6 2.737 → 2.457", "O10–La7 2.737 → 2.458", "La5–O11 3.312 → 3.535"], "columns": "atom | place at x = 0, in Å from the defect's middle | move to x = 1, in Å | moments at x = 0 and 1, in μB | Bader charges likewise", "nearest_atoms": ["O1 | 0.00 0.00 0.00 | 0.16 -0.08 -0.10 | 0.00 0.02 | -0.78 -0.76", "O2 | 1.09 -0.65 -0.69 | 0.16 -0.08 -0.09 | 0.00 0.01 | -0.77 -0.77", "La1 | -1.20 -1.79 1.07 | -0.01 0.05 0.00 | 0.00 0.01 | 2.15 2.15", "La2 | 0.93 1.94 1.08 | -0.04 -0.01 0.00 | 0.00 0.01 | 2.15 2.15", "La3 | -1.16 0.67 -2.11 | 0.00 0.00 0.01 | 0.00 0.00 | 2.15 2.15", "O3 | -1.63 0.95 2.16 | 0.36 -0.21 -0.33 | 0.00 0.59 | -0.75 -1.00", "O4 | -1.12 2.96 -0.48 | 0.01 -0.01 -0.01 | 0.00 0.00 | -1.46 -1.47", "O5 | -3.15 -0.48 -0.52 | 0.04 -0.01 0.01 | 0.00 0.00 | -1.47 -1.47", "O6 | -1.10 -1.62 -2.69 | 0.02 0.00 -0.01 | 0.00 0.00 | -1.40 -1.40", "O7 | 2.81 0.64 1.66 | -0.01 0.01 -0.01 | 0.00 0.00 | -1.40 -1.40", "O8 | 0.86 1.75 -2.71 | 0.01 0.00 0.00 | 0.00 0.00 | -1.40 -1.40", "O9 | 0.86 -2.77 1.67 | -0.01 0.02 0.00 | 0.00 0.00 | -1.40 -1.40", "La4 | 2.87 -1.65 1.04 | 0.00 0.01 0.00 | 0.00 0.00 | 2.15 2.15", "La5 | -3.23 1.87 0.65 | 0.07 -0.04 0.19 | 0.00 0.00 | 2.14 2.15", "O10 | -2.67 1.55 3.02 | -0.28 0.15 0.25 | 0.00 0.30 | -0.78 -1.22", "O11 | -3.11 1.83 -2.66 | 0.01 -0.02 -0.03 | 0.00 0.00 | -1.40 -1.40", "La6 | -5.03 0.62 4.05 | 0.01 0.01 0.00 | 0.00 0.01 | 2.15 2.14", "La7 | -3.05 4.06 4.05 | -0.01 -0.03 0.01 | 0.00 0.01 | 2.15 2.14"]}, "curves_in_HSE06": {"columns": "x | Q in u½Å | the cell's energy in eV above its own minimum, of O_i(+2) | of O_i(+1). Brackets mark a point that the curve leaves out, as one charge's electrons are changing their state there or before it, and a dash one that wasn't obtained.", "points": ["-0.35 | -1.83 | 2.666 | –", "-0.28 | -1.45 | 1.451 | –", "-0.20 | -1.03 | 0.627 | –", "-0.14 | -0.73 | 0.281 | (4.041)", "0.00 | 0.00 | 0.000 | (3.626)", "0.20 | 1.04 | 0.337 | 2.152", "0.40 | 2.08 | 0.997 | 0.995", "0.60 | 3.11 | 1.600 | 0.367", "0.80 | 4.15 | 1.929 | 0.078", "1.00 | 5.19 | (2.016) | 0.000", "1.26 | 6.54 | (1.974) | 0.087", "1.73 | 8.96 | (2.162) | 0.468", "2.23 | 11.56 | – | 1.869", "2.38 | 12.36 | – | 2.602"]}, "host_crystal": {"primitive_cell_Å": ["3.9352 0.0000 0.0000", "-1.9676 3.4080 0.0000", "0.0000 0.0000 6.1270"], "supercell_matrix": [[2, 4, 0], [2, -2, 0], [-1, -2, -2]], "nearest_image_Å": 13.6, "means_over_directions_in_r²SCAN": {"optical_permittivity": 4.45, "static_permittivity": 26.2, "mean_longitudinal_optical_phonon_meV": 64}, "masses_of_one_band_and_valley_in_HSE06": {"electron": {"density_of_states": 1.0, "harmonic_mean": 1.0}, "hole": {"density_of_states": 2.3, "harmonic_mean": 1.9}}}, "notes_on_the_results": {"notes_with_values_in_HSE06_unless_they_name_another_method": ["This O_i(+1) lies 0.23 eV above the lowest that was found at that charge, and so is metastable. The level between the two charges' lowest states is at 1.08 eV from the valence band's edge.", "O_i(+1) is never the lowest charge (a negative U), by at least 0.28 eV: +2 and 0 are equal at 0.80 eV from the valence band's edge.", "In DD-r²SCAN, HISS and r²SCAN an atom moves by over 0.6 Å, so one straight vibration describes the change only roughly."]}, "run_times": ["HSE06 relaxation and search for lower electronic states in our DFT code, 4 runs (121 atoms): 24 to 84 s each on one H100.", "HSE06 in our DFT code: both charges' relaxations, the points of both curves, and the searches for lower electronic states (121 atoms): 221 s on one H100.", "HSE06 relaxation of the perfect supercell, and band edges in the primitive cell, in our DFT code (120 atoms): 19 s on one H200.", "DD-r²SCAN in our DFT code: both charges' relaxations, the points of both curves, and the searches for lower electronic states (121 atoms): 276 s on one H100.", "DD-r²SCAN relaxation of the perfect supercell, and band edges in the primitive cell, in our DFT code (120 atoms): 19 s on one H200.", "HISS in our DFT code: both charges' relaxations, the points of both curves, and the searches for lower electronic states (121 atoms): 497 s on one H100.", "HISS relaxation of the perfect supercell, and band edges in the primitive cell, in our DFT code (120 atoms): 31 s on one H200.", "r²SCAN in our DFT code: both charges' relaxations, the points of both curves, and the searches for lower electronic states (121 atoms): 1,318 s on 32 vCPUs (AMD EPYC 9755).", "r²SCAN relaxation of the perfect supercell, and band edges in the primitive cell, in our DFT code (120 atoms): 18 s on 32 vCPUs (AMD EPYC)."]}